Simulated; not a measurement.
{"formula": "YMnGeO5", "space_group": "P-1", "property": "effective masses", "method": {"name": "r²SCAN+U without spin–orbit coupling or phonons, as the bare bands' conductivity masses, averaged over each edge's carriers at 300 K", "program": "The DFT code and BoltzTraP2 26.3.1"}, "notes": ["A carrier's mass is the harmonic mean over directions.", "The distance to the next band is the least at one k-point, among the states within 0.1 eV of the edge.", "The moments are held in their order, which a real crystal may have lost at 300 K. Another order, even of nearly the same energy, can halve or double a heavy mass.", "Values are capped at 50 mₑ. A heavier mass is only rough, and the interpolation's noise can make it far too light.", "These masses can depend strongly on the U, and with the same U two codes differed by a quarter in one of our tests. Real carriers in such a crystal may hop as small polarons, which are left out.", "The remaining notes are on the crystal's structure and ground state.", "In our tests on oxides, the gap in r²SCAN with a U missed measured ones by 0.5 eV on average, and was about as often too wide as too narrow.", "r²SCAN+U can choose the wrong magnetic order, or give one to a crystal that really has none."], "caution": "Some of these results are doubtful; see the notes after them.", "structure": {"cell": {"a": 5.502, "b": 5.709, "c": 6.867, "alpha": 107.1, "beta": 98.29, "gamma": 108.1}, "sites": [["Y", "2i", 0.3531, 0.6999, 0.2247], ["Mn", "1a", 0, 0, 0], ["Mn", "1b", 0, 0, 0.5], ["Ge", "2i", 0.3068, 0.6609, 0.7383], ["O", "2i", 0.0368, 0.6534, 0.8512], ["O", "2i", 0.0867, 0.9225, 0.2401], ["O", "2i", 0.2892, 0.3457, 0.5925], ["O", "2i", 0.3269, 0.8603, 0.5877], ["O", "2i", 0.4271, 0.2507, 0.0419]], "relaxed_in": "r²SCAN+U (U = 1.7 eV on Mn)", "starting_structure": "a calculated one from the Open Quantum Materials Database"}, "values": {"electron_mass_mₑ": 3.3, "electron_masses_by_direction_mₑ": {"at 8° from c": 1.2, "at 23° from the normal to the ac plane": 9.9, "normal to the bc plane": "over 50"}, "electron_density_of_states_mass_mₑ": 5.2, "effective_density_of_conduction_states_at_300_K_per_cm3": 3e+20, "distance_to_the_next_conduction_band_of_its_spin_eV": 0.99, "hole_mass_mₑ": 3.8, "hole_masses_by_direction_mₑ": {"at 3° from b": 1.4, "at 4° from the normal to the ab plane": 21, "at 13° from the normal to the bc plane": 30}, "hole_density_of_states_mass_mₑ": 5.0, "effective_density_of_valence_states_at_300_K_per_cm3": 2.8e+20, "distance_to_the_next_valence_band_of_its_spin_eV": 0.1}, "ground_state": {"method": "r²SCAN+U", "program": "dft", "energy_above_hull_meV_per_atom": 18, "magnetic_order": "antiferromagnetic"}, "notes_on_the_results": {"notes": ["Electrons: 1.24 mₑ at 8° from c, 9.92 at 23° from the normal to the ac plane and over 270 normal to the bc plane, with a harmonic mean of 3.29. Their density-of-states mass, with all bands and valleys, is 5.20 mₑ. At the edge's own wavevector, the next band of its spin lies 1.17 eV higher. Among the states within 0.1 eV of the edge, that vertical distance falls to about 0.99 eV.", "The gap of these bands, 1.62 eV, is well under HSE06's, 3.12, but HSE06 can overstate the gaps of such compounds, so either may be the nearer.", "The magnetic cell is twice as large as the crystal's primitive cell. That folds the bands, so the next band can be the same one, brought from another wavevector."], "on_the_method": {"known_error": "We have no test on magnets or on bands as narrow as its electrons' and holes', whose masses depend strongly on the functional and the U, and whose real carriers often hop as small polarons."}}, "run_times": {"this_property": ["r²SCAN+U single point with band energies, 5 runs (32 atoms, 120 k-points, spin-polarised): from 57 s (bands at 76 k-points) to 2.9 min (bands at 320 k-points) on 16 vCPUs (AMD EPYC), summing to 11 min.", "BoltzTraP2, band interpolation and Boltzmann transport (32 atoms, 8 bands, 600 irreducible k-points): 8 s on 4 vCPUs (Intel Xeon).", "Together these used 2.8 vCPU-hours."]}}